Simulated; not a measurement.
{"formula": "Ta2Nb4In3C3", "space_group": "C2/c", "property": "Bader charges", "method": {"name": "r²SCAN, with Bader's analysis of the density", "program": "our DFT code", "known_error": "In our tests on over 100 crystals, our DFT code's and VASP's mean charges of an element differed by 0.01 e in the median, and by about 0.3 e at most, in perchlorates, where our DFT code's match a calculation with all the electrons."}, "notes": ["A Bader charge is not an oxidation state: in a salt it's usually smaller, and in an alloy it also counts how the atoms share the space.", "Our own script averages the atoms' charges, and gives any maximum of the density on a bond between two like atoms of a non-metal or metalloid to those atoms.", "Electrons between the atoms, as in an electride, count as an atom's unless the density has a maximum there.", "The values leave out spin–orbit coupling."], "structure": {"cell": {"a": 9.512, "b": 5.493, "c": 14.782, "beta": 102.35}, "sites": [["Ta", "8f", 0.0572, 0.0844, 0.9181], ["Nb", "8f", 0.1111, 0.4188, 0.0834], ["Nb", "8f", 0.2213, 0.4156, 0.4167], ["In", "4e", 0, 0.5858, 0.25], ["In", "8f", 0.1655, 0.0828, 0.2494], ["C", "4c", 0.25, 0.25, 0], ["C", "8f", 0.0821, 0.2465, 0.5]], "relaxed_in": "r²SCAN", "starting_structure": "a calculated one from the Open Quantum Materials Database"}, "values": {"mean_charges_e": {"Ta": 1.28, "Nb": 1.21, "In": -0.52, "C": -1.94}, "mean_basin_volumes_Å3": {"Ta": 14.7, "Nb": 14.3, "In": 22.7, "C": 11.3}}, "ground_state": {"method": "r²SCAN", "program": "our DFT code", "energy_above_hull_meV_per_atom": 15, "magnetic_order": "none"}, "run_times": {"this_property": ["Our DFT code, r²SCAN single point with Bader charges (24 atoms, 243 k-points): 40 s on 16 vCPUs (AMD EPYC)."]}}